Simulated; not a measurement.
{"formula": "AcNpHfO6", "space_group": "P-31c", "property": "Bader charges", "method": {"name": "r²SCAN+U (U = 1 eV on Np), with Bader's analysis of the density", "program": "our DFT code", "known_error": "In our tests on over 100 crystals, our DFT code's and VASP's mean charges of an element differed by 0.01 e in the median, and by about 0.3 e at most, in perchlorates, where our DFT code's match a calculation with all the electrons."}, "notes": ["A Bader charge is not an oxidation state: in a salt it's usually smaller, and in an alloy it also counts how the atoms share the space.", "Our own script averages the atoms' charges, and gives any maximum of the density on a bond between two like atoms of a non-metal or metalloid to those atoms.", "The values leave out spin–orbit coupling.", "The remaining notes are on the crystal's structure and ground state.", "The ground state's moments on neptunium are the spins alone, without the orbital moments that spin–orbit coupling brings. The real moments on neptunium, and their order, may be quite different, or they may vanish.", "With spin–orbit coupling a gap in r²SCAN+U is usually too narrow, so it needn't be nearer the real one than the gap without.", "r²SCAN+U can choose the wrong magnetic order, or give one to a crystal that really has none."], "caution": "The crystal's structure or ground state is in some doubt; see the notes after the results.", "structure": {"cell": {"a": 5.656, "c": 10.466}, "sites": [["Ac", "2b", 0, 0, 0], ["Np", "2c", "1/3", "2/3", 0.25], ["Hf", "2d", "2/3", "1/3", 0.25], ["O", "12i", 0.007, 0.3715, 0.6427]], "relaxed_in": "r²SCAN+U (U = 1 eV on Np)", "starting_structure": "a calculated one from the Alexandria database"}, "values": {"mean_charges_e": {"Ac": 2.4, "Np": 2.68, "Hf": 2.67, "O": -1.29}, "mean_basin_volumes_Å3": {"Ac": 23.2, "Np": 15.3, "Hf": 10.1, "O": 16.1}}, "ground_state": {"method": "r²SCAN+U", "program": "our DFT code", "energy_above_hull_meV_per_atom": 93, "magnetic_order": "ferromagnetic", "kind_of_order_is_decided_in_this_method": false}, "notes_on_the_results": {"notes": ["The remaining notes are on the crystal's structure and ground state.", "The magnetic order is undecided, since the lowest states are too close to rank with confidence."]}, "run_times": {"this_property": ["Our DFT code, r²SCAN+U single point with Bader charges (18 atoms, 196 k-points, spin-polarised): 63 s on 16 vCPUs (Intel Xeon)."]}}